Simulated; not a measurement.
{"formula": "FeScO3", "space_group": "R3c", "property": "effective masses", "method": {"name": "r²SCAN+U without spin–orbit coupling or phonons, as the bare bands' conductivity masses, averaged over each edge's carriers at 300 K", "program": "The DFT code and BoltzTraP2 26.3.1"}, "notes": ["A carrier's mass is the harmonic mean over directions.", "The distance to the next band is the least at one k-point, among the states within 0.1 eV of the edge.", "The moments are held in their order, which a real crystal may have lost at 300 K. Another order, even of nearly the same energy, can halve or double a heavy mass.", "These masses can depend strongly on the U, and with the same U two codes differed by a quarter in one of our tests. Real carriers in such a crystal may hop as small polarons, which are left out.", "Coordinates of k are in the reciprocal axes of the conventional cell.", "The remaining notes are on the crystal's structure and ground state.", "The measured crystal that matches it was made under high pressure, and may be only metastable at normal pressure.", "Another structure of this formula, one from the Materials Project in space group P6_3cm, lies 8 meV per atom below the crystal.", "A real form can lie above another if it is made at high pressure or temperature. DFT can also misrank two forms, as r²SCAN puts rutile above anatase, and hcp Co above bcc.", "In our tests on oxides, the gap in r²SCAN with a U missed measured ones by 0.5 eV on average, and was about as often too wide as too narrow.", "r²SCAN+U can choose the wrong magnetic order, or give one to a crystal that really has none."], "caution": "Some of these results are doubtful; see the notes after them.", "values": {"electron_mass_mₑ": 10, "electron_masses_by_direction_mₑ": {"in the ab plane": 10, "along c": 10}, "electron_density_of_states_mass_mₑ": 19, "effective_density_of_conduction_states_at_300_K_per_cm3": 2e+21, "conduction_bottom_at": "zone-boundary point k = (0, 0.5, 1)", "distance_to_the_next_conduction_band_of_its_spin_eV": 0.02, "hole_mass_mₑ": 5.3, "hole_masses_by_direction_mₑ": {"in the ab plane": 8.4, "along c": 3.0}, "hole_density_of_states_mass_mₑ": 18, "effective_density_of_valence_states_at_300_K_per_cm3": 2e+21, "valence_top_at": "near k = (0.34, 0, 0.55)", "distance_to_the_next_valence_band_of_its_spin_eV": 0.0}, "structure": {"cell": {"a": 5.202, "c": 13.935}, "sites": [["Fe", "6a", 0, 0, 0], ["Sc", "6a", 0, 0, 0.2113], ["O", "18b", 0.0194, 0.3104, 0.1036]], "relaxed_in": "r²SCAN+U (U = 2.5 eV on Fe)", "starting_structure": "a measured one from the Crystallography Open Database"}, "ground_state": {"method": "r²SCAN+U", "program": "dft", "energy_above_hull_meV_per_atom": 31, "magnetic_order": "antiferromagnetic"}, "notes_on_the_results": {"on_the_method": {"known_error": "We have no test on magnets or on bands as narrow as its electrons' and holes', whose masses depend strongly on the functional and the U, and whose real carriers often hop as small polarons."}}, "run_times": {"this_property": ["r²SCAN+U single point with band energies, 5 runs (10 atoms, 7×7×7 k-mesh, spin-polarised): from 23 s (bands at 78 k-points) to 31 s (bands at 320 k-points) on 16 vCPUs (AMD EPYC), summing to 2.4 min.", "r²SCAN+U single point with band energies (10 atoms, 7×7×7 k-mesh, bands at 2 k-points, spin-polarised): 25 s on 4 vCPUs (AMD EPYC).", "BoltzTraP2, band interpolation and Boltzmann transport (10 atoms, 12 bands, 599 irreducible k-points): 8 s on 4 vCPUs (AMD EPYC).", "Together these used 40 vCPU-minutes."]}}